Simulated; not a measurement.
{"formula": "KEr(SO4)2", "space_group": "P2_1/c", "property": "lattice thermal conductivity", "of": {"temperature_K": 600}, "method": {"name": "the phonons' Boltzmann equation with three-phonon, four-phonon and isotope scattering, and wave-like tunnelling between branches, on forces from r²SCAN", "program": "Our DFT code, phono3py 4.13 and FourPhonon 1.3, with our own scripts for the force constants", "known_error": "In our tests near 300 K, some in PBEsol, crystals that were too anharmonic for this method or had imaginary modes came out at 0.3 to 4 times the measured value."}, "notes": ["The crystal is taken as perfectly ordered, and any mixing of its elements on one kind of site, as in a solid solution, would usually lower the conductivity, and greatly if their masses differ widely.", "An element's sites are numbered in the order in which the structure lists them.", "Wavevectors q are in the reciprocal axes of the conventional cell.", "Our tests of these vibrations against measurement had no crystal with a partly filled 4f shell in the core.", "The remaining notes are on the crystal's structure and ground state.", "Er is calculated as trivalent, with its 4f electrons held in the core, so their moment and levels are left out. Its PAW file is pslibrary's, regenerated with an added f projector that was set by agreement with VASP.", "The gap in r²SCAN is usually too narrow, but the 4f levels that are left out, above all Pr's and Tb's, can really lie inside a wide gap, and make the real one narrower still."], "caution": "Some of these results are doubtful; see the notes after them.", "values": {"conductivity_W_per_m_K": null}, "structure": {"cell": {"a": 5.424, "b": 13.317, "c": 10.005, "beta": 119.7}, "sites": [["K", "4e", 0.08, 0.087, 0.3345], ["Er", "4e", 0.4115, 0.65, 0.6941], ["S", "4e", 0.1418, 0.6619, 0.8942], ["S", "4e", 0.3279, 0.1158, 0.0765], ["O", "4e", 0.0255, 0.0973, 0.9669], ["O", "4e", 0.0835, 0.7326, 0.7691], ["O", "4e", 0.1147, 0.1014, 0.6426], ["O", "4e", 0.2425, 0.7099, 0.0442], ["O", "4e", 0.3664, 0.5931, 0.9018], ["O", "4e", 0.3556, 0.2137, 0.1517], ["O", "4e", 0.4381, 0.0353, 0.1933], ["O", "4e", 0.4894, 0.1175, 0.9934]], "relaxed_in": "r²SCAN", "starting_structure": "a calculated one from the Materials Project"}, "ground_state": {"method": "r²SCAN", "program": "our DFT code", "energy_above_hull_meV_per_atom": 0, "magnetic_order_without_4f_moments": "none"}, "notes_on_the_results": {"notes": ["The conductivity isn't settled, since the calculation gives its phonons a mean width of 11.8% of their frequencies, which is too wide for the method, whose limit is 8%. That width may be the method's error, since the crystal has stiff bonds, with phonons up to 1264 cm⁻¹, and where such bonds swing, as in a molecular ion, this method can overstate four-phonon scattering. Without four-phonon scattering, whose calculated rates are unsure once they are so high, the mean width would be 5.2%. The fitted force constants give no imaginary phonon.", "The solution itself came to 0.75 W/(m K), as a mean over directions. That and the figures below may be far off, and count as no values. In our tests, crystals that were too anharmonic mostly came out at 0.4 to 0.9 times their measured conductivities, but CuI at 4 times. The force constants were fitted to the forces in 70 randomly displaced supercells, with Born charges found by perturbation theory in our DFT code with r²SCAN.", "By direction, the solution came to 0.82 W/(m K) along a, 0.71 along b and 0.77 along c, and its principal values are 0.71, 0.73 and 0.82. The lowest lies along b.", "The heat capacity is 2.72 MJ/(m³ K). In displacements as large as classical thermal motion's, the cubic forces are 18% of the harmonic ones. The strongest bonds set that figure, which says little of a loosely held atom. Over all the modes, most of which carry little heat, the phonons' widths are on average 11.8% of their frequencies, and would be 5.2% without four-phonon scattering. Four-phonon collisions make 37% of the scattering of those that carry the heat.", "Half of the heat is carried by phonons below 44 cm⁻¹, and nine tenths below 273, in a spectrum that reaches 1264 and whose widest gap runs from 665 to 994. Half is carried by free paths of over 2.9 nm, in modes that hold 0.48% of the heat capacity. Half is carried by phonons that are faster than 2.4 km/s, and half by those that live longer than 1.4 ps. These medians follow whichever modes still carry the heat, so more scattering can raise them.", "By frequency, in steps of 100 cm⁻¹ from zero, the shares of the heat are 76, 10, 4, 0, 3, 1 and 2%, with 4% above 700. By branch, counted from the lowest at each wavevector, the first 6 carry 21, 31, 11, 3, 2 and 1%, and the other 138 together 31%.", "These are the 8 modes with the largest shares of the heat on this mesh of 105 wavevectors, each with its number of equivalent wavevectors, its frequency, speed and lifetime, and their joint share: branch 2 at q = (0, 1/3, 0), ×2, 24 cm⁻¹, 2.7 km/s, 7.2 ps, 5.8%; branch 2 at q = (1/7, 0, 0), ×2, 29 cm⁻¹, 2.8 km/s, 4.4 ps, 3.6%; branch 3 at q = (0, 0, 1/5), ×2, 29 cm⁻¹, 3.7 km/s, 2.4 ps, 3.0%; branch 2 at q = (0, 0, 1/5), ×2, 21 cm⁻¹, 2.8 km/s, 4.4 ps, 3.0%; branch 1 at q = (1/7, 0, −1/5), ×2, 24 cm⁻¹, 2.8 km/s, 3.4 ps, 3.0%; branch 3 at q = (1/7, 0, −1/5), ×2, 44 cm⁻¹, 4.2 km/s, 1.5 ps, 2.8%; branch 1 at q = (1/7, 1/3, −1/5), ×4, 33 cm⁻¹, 2.5 km/s, 2.4 ps, 2.8%; branch 2 at q = (1/7, 0, −1/5), ×2, 25 cm⁻¹, 2.6 km/s, 3.2 ps, 2.5%. The modes nearest Γ also stand for the longer waves that the mesh misses, so their shares, and those of the lowest frequencies, depend on the mesh. The four-phonon rates are sampled at random, so the lifetime and share of a mode that is scattered mostly that way can be far off.", "It would be 23% higher without four-phonon scattering, the same with one isotope of each element, and the same by relaxation times, which treat every collision as resisting the flow. Tunnelling between modes gives 70% of it, or 0.53 W/(m K), which is left out of the shares of the heat above. Our own correction for the longest sound waves, which phono3py's mesh samples poorly, gives 6% of the conductivity. In grains of 100 nm, whose walls scatter every phonon, it is 0.74 W/(m K), or 99% as much. That includes 0.53 W/(m K) of tunnelling, which was calculated again with the walls' scattering added to the modes' widths. Of the heat in those grains, tunnelling aside, half is carried below 46 cm⁻¹ and nine tenths below 430, and the lowest three branches carry 61%. With tunnelling, the conductivity within such a grain is 0.80 W/(m K) along a, 0.70 along b and 0.76 along c. Tunnelling isn't calculated again for the mean values without four-phonon scattering and with one isotope of each element, but is held at 0.53 W/(m K).", "By the fitted force constants, the lowest optical mode at Γ is 47 cm⁻¹, with 41% of its kinetic energy on O (16% on O1 and 10% on O8), 37% on Er and 14% on S; and the lowest mode of the waves that double the cell, at q = (0, 1/2, 0), is 27 cm⁻¹, moving the atoms mostly along c, with 41% of its kinetic energy on Er, 36% on O and 15% on S. Under 40 cm⁻¹ the fit can be off by tens of cm⁻¹, and can hide a weak instability. A mode can be low because its atoms are heavy, so these shares needn't show which atom is held most loosely.", "At 600 K its phonons are strongly damped. Heat then also shifts their frequencies, which is left out, and can change the value by a third or more. The widths and the four-phonon share may be too high, and the conductivity too low, since the crystal has stiff bonds, with phonons up to 1264 cm⁻¹, and where such bonds swing, as in a molecular ion, this method can overstate four-phonon scattering. The 4f levels of Er, which scatter phonons and hold heat in a real crystal, are left out.", "A separate calculation of its harmonic spectrum, by frozen waves, found no imaginary mode at its own wavevectors.", "The remaining notes are on the crystal's structure and ground state.", "Learned potentials relaxed some other structures of this formula and put them higher, and DFT didn't calculate them, so one may still be lower."]}, "run_times": {"this_property": ["Drawing of randomly displaced supercells: 9 s on 4 vCPUs (AMD EPYC).", "Our DFT code, r²SCAN single point, 74 runs: from 7 s (144 atoms, 2 k-points) to 1.9 min (240 atoms, 4 k-points) on 16 vCPUs, summing to 47 min.", "Our DFT code, r²SCAN DFPT permittivity and Born charges with their ground state (48 atoms, 24 k-points): 9.8 min on 16 vCPUs (Intel Xeon).", "phono3py and FourPhonon, phonon Boltzmann transport with three-phonon scattering and randomly sampled four-phonon processes, after a fit of force constants to given forces (48 atoms, 105 three-phonon q-points): 25 min on 16 vCPUs (AMD EPYC).", "Together these used 22 vCPU-hours."]}}